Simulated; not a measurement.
{"formula": "SrMgNiH4", "space_group": "P2_13", "property": "point defect", "of": {"defect": "Sr vacancy"}, "method": {"name": "r²SCAN supercell at one k-point, searched from several starting structures in PBEsol, corrected for its size, and set against HSE06's band edges", "program": "VASP 6.6.1, with our DFT code for the band edges and the permittivity, and pydefect 0.10.1 for the correction"}, "notes": ["The remaining notes are on the crystal's structure and ground state.", "The gap in r²SCAN is typically 20 to 30% too narrow, by our tests."], "caution": "Some of these results are doubtful; see the notes after them.", "values": {"host_band_gap_eV": 2.8, "stable_charges": null, "transition_levels": [{"charges": "0/-1", "above_valence_band_eV": null, "below_conduction_band_eV": null}, {"charges": "-1/-2", "above_valence_band_eV": 1.15, "below_conduction_band_eV": 1.65}], "formation_energy_with_fermi_level_at_valence_band_top_eV": {"0": null, "-1": 4.31, "-2": 5.47}, "formation_energy_with_fermi_level_in_mid_gap_eV": 2.67, "growth_for_these_energies": {"chemical_potentials_from_elements_at_0_K_eV": {"Sr": -0.79}, "in_equilibrium_with": ["solid SrH₂ from the Materials Project", "solid MgNi₂ from the Materials Project", "solid Mg₂Ni from the Materials Project"]}, "unpaired_electrons": {"0": 2, "-1": 1, "-2": 0}, "capture_of_a_carrier": {"charge_before": -1, "captures": "electron", "zero_phonon_line_eV": 1.65, "relaxation_energy_eV": 0.48, "mean_phonon_energy_meV": 46, "huang_rhys_factor": null, "classical_barrier_to_nonradiative_capture_eV": null, "emission_peak_if_radiative_eV": 1.16, "emission_width_at_300_K_eV": 0.42}}, "structure": {"cell": {"a": 6.873}, "sites": [["Sr", "4a", 0.337, 0.337, 0.337], ["Mg", "4a", 0.652, 0.652, 0.652], ["Ni", "4a", 0.0612, 0.0612, 0.0612], ["H", "4a", 0.9279, 0.9279, 0.9279], ["H", "12b", 0.0398, 0.5816, 0.2337]], "relaxed_in": "r²SCAN", "starting_structure": "a measured one, of the deuterated compound, from the Crystallography Open Database"}, "ground_state": {"method": "r²SCAN", "program": "our DFT code", "energy_above_hull_meV_per_atom": 0, "magnetic_order": "none"}, "notes_on_the_results": {"notes": ["Charges from +2 to −2 were calculated, in a supercell of 56 atoms whose images lie 9.7 Å apart. There, at one mean-value k-point, away from Γ, VASP relaxed 16 defect structures with PBEsol, and then, with r²SCAN, the best at each charge that the defect held. A relaxation stops, often at its first step in the second functional, once it is predicted to gain under 4 meV more in the first or 8 meV in the second, and that gain is counted. One that runs out of steps may have up to 50 meV left. The size correction (after Kumagai and Oba) uses a static permittivity of 17.4.", "Aligned by the mean electrostatic potential, HSE06's valence-band top lies 0.59 eV below r²SCAN's, and its conduction-band bottom 0.10 eV above r²SCAN's, whose gap is 2.11 eV with the supercell's settings. Unless it is said below, a deep level stays put while those edges move, so its depth changes by that edge's shift.", "At a charge of 0, with two unpaired electrons and 86% of the atoms' spin on four Ni, its 9 nearest H (at first 2.51 to 2.91 Å away) move by up to 0.5 Å outwards. At a charge of −1, with one unpaired electron and 59% of the atoms' spin on one Ni, its 9 nearest H (at first 2.51 to 2.91 Å away) move by up to 0.3 Å outwards. At a charge of −2, its 9 nearest H (at first 2.51 to 2.91 Å away) move by up to 0.3 Å outwards.", "By these energies the crystal can't form from H₂ at 1000 K and 1 bar (−0.71 eV for H), so the growth that needs the least of that gas is taken, whether or not it is the best.", "At a charge of −1 the defect can capture an electron from the conduction-band bottom, which frees 1.65 eV. The atoms then move, by 2.4 amu^½ Å in mass-weighted distance, and give 0.48 eV to phonons, so the emission peaks at 1.16 eV. Of that relaxation, 0.22 eV is the correction for the cell's size, mostly for the ions' polarisation beyond it. The motion and its forces are only those within the cell. By the forces that set off that motion, the phonons' mean energy is 46 meV. That makes the band 0.35 eV wide at half its height in the cold, and 0.42 eV at 300 K. The classical barrier to capture and the Huang–Rhys factor are too sensitive to the small forces that were left on the initial structure to be given. Any error in HSE06's gap passes into these energies. Stiff modes rule the phonons' mean energy, so a Huang–Rhys factor made from it would be a lower bound. In our tests in GaN, this method's emission peaks were 0.15 to 0.9 eV too low.", "This method gives each carrier all of its band edge's move from r²SCAN to HSE06, or none of it, though a carrier may really take a part. Carriers that several atoms near the defect share are given none, which may leave the calculated state too low at a charge of +2, +1, 0 and −1. Carriers in a wide orbital are given all of it, which raises the calculated state by 1.2 eV at a charge of +2 and 1.2 eV at +1, and may be too much. So the energy at a charge of +2, +1 or 0 turns on that, and isn't settled. That leaves the list of stable charges and the level (0/−1) unsettled.", "These numbers aren't settled, and are only for information. The charges that came out stable are 0, −1 and −2. With the Fermi level at the valence-band top, the formation energy came out at 4.32 eV at a charge of +2, 4.30 eV at +1 and 3.49 eV at 0. Counted from the valence-band top, the runs put the level (0/−1) at 0.82 eV.", "With the Fermi level less than 0.06 eV below the conduction-band bottom its energy is below zero, so it would form until it had pushed the Fermi level back.", "Each charge's spin was chosen at a k-point that splits degenerate levels, and in PBEsol unless another came close there, so a higher one may be the true one. In such a compound of Ni, HSE06's gap may be too wide as well as too narrow, and the levels' depths err with it. The edges' error also passes into the formation energies of charged states, and of those with a shallow or localised carrier."], "on_the_method": {"known_error": "This sort of defect wasn't checked systematically, but donors' levels deeper than 0.1 eV were 0.4 eV from measured ones on average, and anion vacancies' 0.6 eV; formation energies were 0.5 eV off for Schottky and Frenkel pairs, nearly all in halides, and a like calculation of neutral oxygen vacancies was 0.8 eV off."}}, "run_times": {"this_property": ["Our DFT code, r²SCAN single point (28 atoms, 32 k-points): 11 s on 4 vCPUs (Intel Xeon).", "Our DFT code, HSE06 single point with band energies (28 atoms, 32 k-points, bands at 1 k-point): 54 s on 16 vCPUs (Intel Xeon).", "Our DFT code, r²SCAN single point with band energies (28 atoms, 54 k-points, bands at 4 k-points): 11 s on 4 vCPUs (Intel Xeon).", "Our DFT code, r²SCAN DFPT Γ-point phonons, permittivity and Born charges with their ground state (28 atoms, 54 k-points, further k-points of its own for the field's response): 38 s on 16 vCPUs (AMD EPYC).", "pydefect, finite-size charge corrections, 18 runs: 2 to 3 s each on 4 vCPUs (AMD EPYC), summing to 43 s.", "Its runs, timed or not, include those on the perfect crystal, and any on an element, but not those behind its hull of competing phases."]}}